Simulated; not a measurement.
{"film": "amorphous In–Si oxide (In:Si = 14:1)", "defect": "one H in an oxygen vacancy", "series": "Single H atoms in oxygen vacancies in amorphous In–Si oxide (In:Si = 14:1), from site to site", "method": "Plane-wave PAW DFT in our DFT code, at the one k-point (¼, ¼, ¼) and at the film's own fixed lattice. r²SCAN found the structures, with the middle of a smooth cutoff at 330 eV in the searches and then at 540 eV. HSE06, DD-PBE0 and HISS are single points at those structures, at 510 eV. DD-PBE0 has 1/ε∞ = 0.252 of exact exchange, by the film's calculated ε∞, and HISS is a double range-separated hybrid. An even number of electrons was relaxed without spin, and then tested for a lower magnetic state in r²SCAN, but in the hybrids only at saddles with a narrow gap. \"HSE06, relaxed\" is no single point, but has each structure converged again in HSE06. At each charge DFT relaxed starting structures about the site, and for a full shell that stayed there a learned potential proposed more. The lowest form at the site was taken, which needn't be the lowest in the cell. Where hops were searched, it then settled, step by step, into any lower minimum that it reaches with its electrons kept, either over less than 0.2 eV or, if that minimum is no hop away, by a way no higher than its lowest hop. Values are for the settled form unless they say otherwise. Only forms with the H on metal were searched, and a hydroxyl beside trapped electrons may lie lower, as one did by 1.1 eV in r²SCAN in a cell of amorphous SnO₂. Further electrons count as the defect's if a metal within 4.2 Å of the H has a good share of them, so their trap may be a new bond beside it. Some starts at −1 moved metals, an O or the H by 1 to 3 Å to make room for one, and how fast such a form arises is unknown. The learned potential followed up only the first round of those starts, and only where that gave a new or lower form. A formation energy has the Fermi level at the conduction edge, counts O from ½O₂ and H from ½H₂ at rest, and has Kumagai and Oba's correction for a charge's images. A level (q/q′) is the Fermi level at which those charges tie. Levels are counted from the same method's conduction edge in the perfect cell, with its atoms at rest, so a negative one is in the gap and a positive one in the band. That edge is at Γ, from a 2×2×2 mesh. Electrons that spread over more than a quarter of the atoms are the band's, and give no value. Atoms' shares and charges, lengths and harmonic wavenumbers are r²SCAN's. A free energy adds the ideal gas and three modes for each atom that comes or goes, and no other change in the film's vibrations or edges. To see whether the glass itself had relaxed, each full shell's form was undone, with any missing O put back in the best of up to 25 holes. A form one hop away wasn't, and may include such a gain. It's the end of one of the lowest few hops, and others may end lower. A metal counts as bonded to O and to H within 2.65 and 2.45 Å for In and 2.15 and 1.95 Å for Si. A bond to O is broken or made if it passes that by 0.15 Å on both sides. Coordinates are in Å from the O, the vacant site, the H or the middle of two H.", "film's_making": "The film is modelled by 6 cubic and periodic cells of 152 atoms, with no surface and no hydrogen of their own. They're fully oxidised (In at +3, Si at +4), so no cation dopes them, and they have no carriers. A learned potential cooled each from a melt, at 30 K/ps from 1,900 to 700 K, at no pressure. Its cations began mixed at random, and cells so small can't show whether they would separate. 1 more of this film's cells was dropped for beginning to crystallise. r²SCAN relaxed the cells to zero pressure, though a cube keeps a shear stress, mostly of 1 to 2 GPa, and aged them: it put a vacancy (neutral, and +2) or a proton at each O, or a hydride beside each metal atom, relaxed, undid that and relaxed again, and kept forms that were over 0.04 eV lower with no O–O or metal–metal bond. A wider search can still find lower ones. A sputtered or ALD film isn't made so, and its structure may differ.", "known_errors": "A random sample of defects was repeated, across some tens of amorphous oxides of In or Sn with various other cations. At the same structures, 34 r²SCAN levels differed in VASP by 0.03 eV, and 70 formation energies by 0.05 (root mean squares; 2 and 4% of the gap). From each method's conduction edge, 136 levels lay on average 0.53 eV higher in r²SCAN than in the RPA with G₀W₀'s edge, and 0.38 higher in HSE06 (20 and 14% of G₀W₀'s gap). DD-PBE0's and HISS's differed from the RPA's by 2 and 4% of it (root mean squares), though their gaps are 19 and 23% wider. None of those was a one-electron level, or that of a hydroxyl's own search. The following tests are of the same methods in amorphous In–Ga–Zn oxides, and not in this film. At 34 sites r²SCAN's search was repeated with twice the effort and another seed. Of their 60 forms, 49 kept their energy within 0.05 eV. Seven came out lower, by up to 0.4 eV (about 30% of r²SCAN's gap), and four higher, by up to 0.75. Forms in five compositions were relaxed again in cells eight times as large, in r²SCAN at the lower cutoff and with no new search. Some bare vacancies then gave their electrons to the band, and fell by 0.4 to 1.5 eV (30% of r²SCAN's gap or more), so the small cell can hold forms that a film wouldn't. They were all three neutral ones whose filled level lay within 0.3 eV of the conduction edge, three of 13 from there to 0.7, and seven of nine at +1 within 0.6, but none of 13 deeper forms. With electrons kept at the defect, 39 levels moved by 0.05 eV (root mean square; 4% of that gap), and 81 formation energies by 0.06, but 20 others, in which more than five atoms move over 0.5 Å, by 0.18 (15%). Those tests were made before starts that rearrange the film were added at −1. With about twice the starts, that form's energy then stayed within 0.05 eV at 11 of 16 sites, fell at two, by up to 0.7 eV (about half of r²SCAN's gap), and rose at three, by up to 0.5. In cells eight times as large, 20 forms with two electrons trapped beside one H were relaxed again too. Five of the nine whose filled level lay over r²SCAN's conduction edge or within 0.3 eV of it gave them to the band, but none of 11 deeper ones. With their electrons kept, their levels moved by 0.05 eV (root mean square; 3% of r²SCAN's gap).", "lab_check": "Nothing that this method gives for defects in this film has been checked against measurements. Against six measured amorphous oxides with Sn or Mg, HSE06's gaps were on average 31% too narrow, and HISS's and DD-PBE0's 12 and 15% off (root mean squares). What follows is of the same method in oxides of In, Ga and Zn alone. We found no measured thermodynamic level or formation energy of this defect in an amorphous film, so those and their trends with composition are unchecked. In crystalline ZnO, r²SCAN makes H on an O site a shallow donor, as is observed. Five of hydrogen's harmonic wavenumbers in crystalline ZnO and In₂O₃ were 5.3% from measured ones in r²SCAN (root mean square, with the stretches' anharmonicity taken out), which just misses our bar of 5%. This defect's two were 8% low and 5% high. HSE06's gap of amorphous InGaZnO₄ is 21% under measured ones, and DD-PBE0's and HISS's are 8 to 9% over.", "cell": {"atoms": "In56 Si4 O92", "side_Å": 12.6, "film's_density_g/cm³": 6.66}, "site": "cell 2, site 125 (In4), an O that was chosen at random, apart from its cell's others", "that_O_in_the_perfect_film": {"its_metals_(and_how_many_O_each_has)": "In at 2.14 Å (6 O), In at 2.16 Å (6 O), In at 2.19 Å (6 O), In at 2.32 Å (6 O)", "Bader_charge_e": -1.3, "electron's_potential_energy_over_the_mean_at_O_eV": 0.23, "atoms_within_3.5_Å_xyz": "O 0.00 0.00 0.00; In 0.88 -1.71 0.94; In -0.28 2.09 0.48; In 0.62 0.03 -2.10; In -2.24 -0.51 -0.30; O -1.37 -1.01 -2.09; O -1.23 -2.36 0.76; O -2.34 1.54 0.19; O 0.31 2.34 -1.52; O 2.66 -0.76 0.81; O 2.58 0.69 -1.60; O 0.59 -1.04 3.01; O -0.90 1.98 2.55; O 1.81 2.68 0.89"}, "cell's_gap_eV": {"r²SCAN": 1.2, "HSE06": 2.15, "DD-PBE0": 2.86, "HISS": 3.07, "HSE06, relaxed": 2.23}, "calculated_static_permittivity_in_the_correction": 15.2, "charges": [{"charge": "+1", "starting_structures": "28", "hydrogen_is": "H on metal", "hydrogen": [{"nearest_O_Å": 2.612, "its_metals": "In at 1.92 Å (5 O), In at 2.07 Å (5 O)", "Bader_charge_e": -0.48}], "from_the_chosen_site_Å": 0.51, "film's_change": {"furthest_move": "O by 0.66 Å", "move_over_0.5_Å": "1 O and 1 In", "bonds_broken": "1 In–O", "bonds_made": "1 In–O"}, "atoms_within_3.5_Å_xyz": "H 0.00 0.00 0.00; In -0.57 1.83 0.03; In 0.66 -1.87 0.58; O 2.42 -0.93 0.34; O -1.40 -2.33 0.34; In 0.50 -0.09 -2.70; O 0.09 2.03 -1.96; O -2.60 1.16 -0.26; O -1.40 -0.88 -2.33; O 0.37 -1.22 2.64; O 1.53 2.49 0.47; O -1.21 1.80 2.12; O 2.37 0.48 -1.99; In -3.00 -0.88 -0.91; In 0.04 0.69 3.32; In 3.06 0.79 1.28", "H's_wavenumbers_cm⁻¹": [1355, 724, 564], "formation_energy_eV": {"r²SCAN": 2.15, "HSE06": 2.03, "DD-PBE0": 2.34, "HISS": 2.59, "HSE06, relaxed": 2.05}, "of_which_the_images'_correction_in_r²SCAN_eV": 0.07, "to_add_for_a_free_energy_eV": {"for its H, against 0.05 bar of H₂": {"100 °C": 0.28}, "note": "Those two gases can't be in equilibrium together. In H₂, water sets a far lower potential for O, which wasn't calculated."}}, {"charge": "0", "starting_structures": "3, of which 3 gave electrons to the conduction band", "no_form": "r²SCAN found none here, and the hybrids weren't tried."}, {"charge": "−1", "starting_structures": "68, of which 54 gave electrons to the conduction band", "hydrogen_is": "H on metal", "hydrogen": [{"nearest_O_Å": 2.683, "its_metals": "In at 1.83 Å (5 O), In at 2.03 Å (4 O)", "Bader_charge_e": -0.49}], "trapped_electrons": {"of_the_highest_filled_level": "In with 4 O has 16% (and gains 0.48 e), In with 4 O has 13% (and gains 0.53 e), In with 4 O has 8% (and gains 0.26 e)", "closest_of_those_metals": "In–In at 3.01 Å, against 3.71 in the perfect film"}, "from_the_chosen_site_Å": 0.67, "film's_change": {"furthest_move": "O by 2.78 Å", "move_over_0.5_Å": "4 O and 2 In", "bonds_broken": "5 In–O", "bonds_made": "4 In–O"}, "atoms_within_3.5_Å_xyz": "H 0.00 0.00 0.00; In -0.56 1.74 -0.09; In 1.03 -1.72 0.35; O -1.11 -2.44 0.12; O 0.52 -1.32 2.43; O -2.59 1.07 -0.38; O 0.84 -2.04 -1.78; O 1.53 2.41 0.27; O 0.01 1.96 -2.12; In 0.54 -0.20 -2.86; O -1.19 1.70 2.07; O -1.47 -0.84 -2.60; In 2.92 0.55 0.98; O 2.41 0.48 -2.09; In 0.08 0.53 3.24; In -2.95 -0.98 -1.10", "H's_wavenumbers_cm⁻¹": [1586, 630, 573], "trapped_electrons'_Kohn–Sham_level_eV": {"r²SCAN": 0.13, "HSE06": -0.35, "DD-PBE0": -1.01, "HISS": -0.84, "HSE06, relaxed": -0.47}, "formation_energy_eV": {"r²SCAN": 4.43, "HSE06": 4.09, "DD-PBE0": 3.79, "HISS": 4.13, "HSE06, relaxed": 4.04}, "of_which_the_images'_correction_in_r²SCAN_eV": 0.1, "to_add_for_a_free_energy_eV": {"note": "Those two gases can't be in equilibrium together. In H₂, water sets a far lower potential for O, which wasn't calculated."}}], "level_(+1/−1)_from_the_conduction_edge_eV": {"r²SCAN": 1.14, "HSE06": 1.03, "DD-PBE0": 0.72, "HISS": 0.77, "HSE06, relaxed": 1.0}, "stable_charge_at_the_conduction_edge,_before_any_hop": {"r²SCAN": "+1", "HSE06": "+1", "DD-PBE0": "+1", "HISS": "+1", "HSE06, relaxed": "+1"}, "those_methods_agree_on_it": true, "formation_energy_of_this_site's_vacancy_with_no_H,_before_any_settling_elsewhere,_by_charge_eV": {"+2": {"r²SCAN": 1.34, "HSE06": 1.39, "DD-PBE0": 2.04, "HISS": 2.48, "HSE06, relaxed": 1.45}}, "energy_of_filling_it_from_H₂,_for_each_H,_with_electrons_at_the_conduction_edge_eV": {"from charge +2 to +1": {"r²SCAN": 0.81, "HSE06": 0.63, "DD-PBE0": 0.31, "HISS": 0.11, "HSE06, relaxed": 0.6}}, "notes": ["At charge −1, in r²SCAN, the highest filled level lies over the conduction edge or within 0.3 eV of it, so in a larger cell the band may take its electrons.", "At charge −1, the film doesn't go back once the defect is undone, but in r²SCAN stays 0.34 eV over where it began."], "note_on_the_runs": "A run of rough relaxations has up to four, with the time of all and the steps of the longest.", "run_times": ["rough r²SCAN relaxations of a search, in our DFT code, 38 runs (152 atoms): 66 to 2,237 s each on 4 vCPUs (AMD EPYC, Intel Xeon).", "relaxations with a learned potential, and not DFT, 2 runs (152 atoms): 5 to 12 s each on one shared H100.", "r²SCAN relaxation and single point, in our DFT code, 4 runs (152 atoms): 345 to 440 s each on 8 vCPUs (Intel Xeon).", "single points in HSE06, DD-PBE0, HISS, with the search for lower states, in our DFT code, 3 runs (152 atoms): 565 to 746 s each on 16 vCPUs (AMD EPYC).", "HSE06 relaxation and single point, in our DFT code, 2 runs (152 atoms): 26 to 31 s each on one H100.", "r²SCAN force constants by finite differences, in our DFT code, 3 runs (152 atoms): 293 to 346 s each on 8 vCPUs (Intel Xeon).", "the molecule O₂ in each method, in our DFT code (2 atoms): 72 s on one H200.", "the molecule H₂ in each method, in our DFT code (2 atoms): 55 s on one H200.", "HSE06 relaxation and single point, in our DFT code (152 atoms): 635 s on 16 vCPUs (Intel Xeon).", "single points in r²SCAN, HSE06, DD-PBE0, HISS, with the search for lower states, in our DFT code (152 atoms): 1,918 s on 32 vCPUs (AMD EPYC).", "single points in HSE06, with the search for lower states, in our DFT code (152 atoms): 38 s on one H100."]}